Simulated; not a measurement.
{"formula": "LaPd5Sn", "space_group": "P4/mmm", "property": "optical response and colour of a metal", "method": {"name": "r²SCAN", "program": "dft", "known_error": "In our tests on 21 metals, its reflectance near 633 nm missed the measured one by 4 percentage points in the median, but by 19 to 28 in copper, TiN and AuAl₂, and in an earlier test by 38 in VN."}, "notes": ["The spectrum is that of independent particles, without local fields or spin–orbit coupling. The free electrons' damping isn't calculated, but taken as 0.1 eV. The transitions between bands are smeared by 0.1 eV, and their lifetimes, which would smooth peaks and dips, are left out.", "A reflectance is a flat surface's at normal incidence, and the colour is that of its mirror reflection in daylight. They and ε are means over polarisations. The film is free-standing and has that mean ε, and the sunlight is AM1.5G. The sphere is far smaller than the wavelength, and a value for a range is a mean over photon energy. The dip is the lowest clear local minimum from 390 to 750 nm, and its place is only rough.", "r²SCAN misplaces the f levels of La, so the transitions from or to them are unreliable.", "The lowest plasmon is taken as the first energy at which ε₁ rises through zero with an ε₂ under 2, or under 5 if that zero is sharp. The strongest peak of energy loss can lie far higher. Over 8 eV ε₁ often grazes zero, so the plasmon can be many eV wide, and another zero could have counted. Its energy hasn't been tested against measurement."], "caution": "The crystal's structure or ground state is in some doubt; see the notes after the results.", "values": {"unscreened_plasma_energy_of_free_electrons_eV": 3.91, "least_unscreened_plasma_energy_over_polarisations_eV": 3.57, "polarisation_of_plasmon_and_onset": "across c", "lowest_plasmon_eV": 9.0, "interband_onset_eV": null, "reflectance_percent": {"450 nm": 54, "550 nm": 52, "633 nm": 55, "650 nm": 55}, "permittivity_at_633_nm": {"ε1": 3.0, "ε2": 23}, "dip_in_reflectance": {"wavelength_nm": 400, "reflectance_percent": 40}, "interband_ε2": {"0.5 eV": 9.8, "0.75 eV": 11, "1 eV": 23, "1.25 eV": 26, "1.5 eV": 24, "2 eV": 22, "3 eV": 9.8, "5 eV": 7.7}, "colour_CIELAB": {"L*": 78, "a*": -1, "b*": 0, "C*": 1}, "sunlight_absorbed_by_an_opaque_piece_percent": 47, "daylight_through_a_10_nm_film_percent": 21, "width_of_hyperbolic_range_eV": 0.0, "absorption_of_a_small_sphere_in_water_um2_per_um3": {"400 to 700 nm": 16, "700 to 1350 nm": 4.4}, "mean_interband_ε2_from_800_to_2500_nm": 19}, "structure": {"cell": {"a": 4.197, "c": 7.486}, "sites": [["La", "1a", 0, 0, 0], ["Pd", "1c", 0.5, 0.5, 0], ["Pd", "4i", 0, 0.5, 0.2823], ["Sn", "1d", 0.5, 0.5, 0.5]], "relaxed_in": "r²SCAN", "starting_structure": "a calculated one from the Alexandria database"}, "ground_state": {"method": "r²SCAN", "program": "dft", "energy_above_hull_meV_per_atom": 64, "magnetic_order": "none"}, "notes_on_the_results": {"notes": ["The free electrons' plasma energy is 3.91 eV (4.1 across c and 3.6 along c). The plasmon is given for light polarised across c, where the crystal conducts best. That polarisation's ε₁ first rises through zero at 0.75 eV, but with an ε₂ of 16 that is too damped to count as a plasmon. The lowest zero that is sharp, or has little loss, is the plasmon at 9.00 eV.", "Up to 8 eV, the mean ε₂ of the transitions between bands has local peaks of 27 at 1.2 eV and 13 at 3.3 eV. For light polarised across c, the ε₂ of the transitions between bands is already over 1 at 0.3 eV, the lowest energy that is looked at, so no onset is given. A clear window, in which it stays under 1 just above the plasmon, is looked for only where the plasmon lies under 5 eV.", "At 633 nm, by axis, ε is −0.64 + 21i across c and 10 + 26i along c.", "Between 0.5 and 5 eV, a small sphere of it in water absorbs with its most prominent peak at 2.92 eV, where its cross-section for each volume is 30 μm² per μm³ and ε is −2.2 + 8.8i for the polarisation that absorbs most. By 5 eV that cross-section has risen further, to 66. The sphere's plasmon needs ε₁ near −3.5 and a small ε₂.", "From 3.33 eV to 4.21 eV, ε₁ is negative for one polarisation and positive for another, and that is the widest of several such stretches. But to count as hyperbolic it has to be larger in size than ε₂ in both, and no such range is 0.05 eV wide. Within that stretch it comes nearest at 3.61 eV, where ε is 2.8 + 9.9i across c and −4.1 + 15i along c.", "The remaining notes are on the crystal's structure and ground state.", "Another structure of this formula, one built by analogy with a form of LaNi₅Sn, in space group P6_3/mmc, lies 11 meV per atom below the crystal."]}, "run_times": {"this_property": ["r²SCAN single point with independent-particle optics (7 atoms, 432 k-points, 134 bands, k·p interpolation between the k-points): 1.9 min on 4 vCPUs (Intel Xeon)."]}}